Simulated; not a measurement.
{"formula": "CdZnTe2", "space_group": "P3m1", "property": "Bader charges", "method": {"name": "r²SCAN+rVV10, with Bader's analysis of the density", "program": "our DFT code", "known_error": "In our tests on over 100 crystals, our DFT code's and VASP's mean charges of an element differed by 0.01 e in the median, and by about 0.3 e at most, in perchlorates, where our DFT code's match a calculation with all the electrons."}, "notes": ["A Bader charge is not an oxidation state: in a salt it's usually smaller, and in an alloy it also counts how the atoms share the space.", "Our own script averages the atoms' charges, and gives any maximum of the density on a bond between two like atoms of a non-metal or metalloid to those atoms.", "The values leave out spin–orbit coupling.", "The remaining notes are on the crystal's structure and ground state.", "The gap in r²SCAN+rVV10 is typically 20 to 30% too narrow, by our tests.", "With spin–orbit coupling a gap in r²SCAN+rVV10 is usually too narrow, so it needn't be nearer the real one than the gap without."], "values": {"mean_charges_e": {"Cd": 0.59, "Zn": 0.62, "Te": -0.6}, "mean_basin_volumes_Å3": {"Cd": 23.8, "Zn": 17.5, "Te": 42.0}}, "structure": {"cell": {"a": 4.434, "c": 7.355}, "sites": [["Cd", "1a", 0, 0, 0], ["Zn", "1b", "1/3", "2/3", 0.4924], ["Te", "1a", 0, 0, 0.3819], ["Te", "1b", "1/3", "2/3", 0.8508]], "relaxed_in": "r²SCAN+rVV10", "starting_structure": "a calculated one from the Alexandria database"}, "ground_state": {"method": "r²SCAN+rVV10", "program": "our DFT code", "energy_above_hull_meV_per_atom": 25, "magnetic_order": "none"}, "notes_on_the_results": {"notes": ["The remaining notes are on the crystal's structure and ground state.", "Another structure of this formula, one from the Materials Project in space group I-42d, lies 22 meV per atom below the crystal."]}, "run_times": {"this_property": ["Our DFT code, r²SCAN+rVV10 single point with Bader charges (4 atoms, 375 k-points): 11 s on 4 vCPUs (AMD EPYC)."]}}